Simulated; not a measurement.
{"formula": "Sr2LaGaO5", "space_group": "Fmmm", "property": "doping limits", "method": {"name": "r²SCAN supercells of the charged native defects, at one k-point, corrected for their size, and set against HSE06's band edges", "program": "VASP 6.6.1, with our DFT code for the band edges and the permittivity, and pydefect 0.10.1 for the correction", "known_error": "Where two crystals' limits differed by 0.75 eV or more, the one with the lower value had reached the higher measured carrier density in 26 of 26 p-type pairs, mostly against three oxides, and 36 of 47 n-type ones, and in wide gaps the limits can be too hopeful by 0.7 eV or more."}, "notes": ["The limits are from vacancies of Sr, La, Ga and O; interstitial Sr, La, Ga and O; the antisites O on Sr, O on La, O on Ga, Sr on O, La on O, La on Sr, Ga on O, Ga on Sr, Sr on La, Sr on Ga and Ga on La. Net charges are in brackets, with any spin. With its electrons paired, each is taken at its usual charges, or, if it has none, at growing charges of both signs, up to one that is too great for it, and beyond 4 only as far as its ions' full charges lead. Unpaired electrons are tried where one of those states has a level for them. A listed state needn't be the defect's stable one anywhere in the gap, and at a high charge may include carriers that the host traps beside it. The supercell has 72 atoms, and its images lie 9.7 Å apart. There, at one mean-value k-point, away from Γ, VASP relaxed 163 defect structures with PBEsol, and then, with r²SCAN, each defect's best at each charge that it held. A relaxation stops, often at its first step in the second functional, once it is predicted to gain under 4 meV more in the first or 8 meV in the second, and that gain is counted. One that runs out of steps may have up to 50 meV left. The size correction (after Kumagai and Oba) uses a static permittivity of 36 to 53 by axis.", "A limit is the Fermi level at which the first of these native defects costs nothing, and says nothing of whether a dopant dissolves or is shallow.", "The remaining notes are on the crystal's structure and ground state.", "The gap in r²SCAN is typically 20 to 30% too narrow, by our tests."], "caution": "Some of these results are doubtful; see the notes after them.", "values": {"host_band_gap_eV": 4.99, "p_type_limit_above_valence_band_eV": 1.34, "n_type_limit_below_conduction_band_eV": 2.2, "growth_for_these_limits": "the best for each doping"}, "structure": {"cell": {"a": 9.583, "b": 9.702, "c": 11.353}, "sites": [["Sr", "8f", 0.25, 0.25, 0.25], ["Sr", "8g", 0.1734, 0, 0], ["La", "8h", 0, 0.3208, 0], ["Ga", "8i", 0, 0, 0.2486], ["O", "8e", 0.25, 0.25, 0], ["O", "16m", 0, 0.1474, 0.1463], ["O", "16n", 0.1429, 0, 0.356]], "relaxed_in": "r²SCAN", "starting_structure": "a calculated one from the Materials Project"}, "ground_state": {"method": "r²SCAN", "program": "our DFT code", "energy_above_hull_meV_per_atom": 4, "magnetic_order": "none"}, "notes_on_the_results": {"notes": ["Aligned by the mean electrostatic potential, HSE06's valence-band top lies 0.73 eV below r²SCAN's, and its conduction-band bottom 0.28 eV above r²SCAN's, whose gap is 3.98 eV with the supercell's settings. The chemical potentials are bounded by the crystal's competing phases, calculated in our DFT code with r²SCAN at 0 K, and by O₂ at 1000 K and 1 bar, with free energies from CODATA and the NIST-JANAF tables. Any lower form of its own formula is ignored. These energies put the crystal 4 meV per atom above its competing phases of other formulas, which is within the functional's error, so it is taken as level with them, which narrows the chemical potentials' range or fixes them.", "p-type limit: 1.34 eV, counted from the valence-band top into the gap. With the Fermi level there, La on Sr (+) costs nothing. This is with chemical potentials, counted from the elements at 0 K, of −4.85 eV for Sr, −7.61 eV for La, −4.08 eV for Ga and −1.10 eV for O, in equilibrium with O₂ gas at 1000 K and 1 bar, solid SrO from the Materials Project, solid SrLaGaO₄ from the Materials Project and solid Sr₄Ga₂O₇ (structure by analogy). The limit depends on how stable solid Sr₄Ga₂O₇ really is, for which only a predicted structure was used.", "In that growth, with the Fermi level at the valence-band top, the formation energies, in the order in which the donors would pin it, are −1.34 eV for La on Sr (+), −2.18 eV for the O vacancy (2+), −1.79 eV for Ga on O (5+), −0.68 eV for La on O (5+), −0.52 eV for Sr on O (4+), 0.15 eV for interstitial Ga (3+), 0.85 eV for Ga on O (4+, spin 1/2), 0.45 eV for Ga on Sr (+), 1.72 eV for interstitial La (3+), 1.98 eV for Ga on O (3+), 2.85 eV for La on O (4+, spin 1/2), 1.82 eV for interstitial Sr (2+), 3.66 eV for Sr on O (3+, spin 1/2), 1.26 eV for the O vacancy (+, spin 1/2), 3.02 eV for interstitial Ga (2+, spin 1/2), 5.36 eV for La on O (3+), 4.92 eV for Ga on O (2+, spin 1/2), 5.62 eV for Sr on O (2+), 5.82 eV for interstitial La (2+, spin 1/2), 9.01 eV for La on O (2+, spin 1/2), 4.53 eV for O on Ga (+), 5.54 eV for interstitial Ga (+), 7.82 eV for Ga on O (+), 9.72 eV for Sr on O (+, spin 1/2) and 15.14 eV for La on O (+). For a lower form of La on O (+) there is only a rough estimate from PBEsol, by which it would pin the Fermi level later. La on Sr (+) has 8 O at 2.35 to 2.72 Å, where Sr had 8 O at 2.40 to 2.75 Å.", "n-type limit: 2.20 eV, counted from the conduction-band bottom into the gap. With the Fermi level there, Sr on La (−) costs nothing. This is with chemical potentials, counted from the elements at 0 K, of −2.14 eV for Sr, −3.49 eV for La, −0.06 eV for Ga and −3.81 eV for O, in equilibrium with solid SrO from the Materials Project, solid SrLaGaO₄ from the Materials Project, solid SrGa₄ from the Materials Project and solid La₃GaO₆ from the Materials Project.", "In that growth, with the Fermi level at the conduction-band bottom, the formation energies, in the order in which the acceptors would pin it, are −2.20 eV for Sr on La (−), −4.59 eV for the La vacancy (3−), −2.67 eV for the Sr vacancy (2−), −2.38 eV for Ga on La (2−), −3.47 eV for the Ga vacancy (3−), −4.74 eV for O on Ga (5−), −3.74 eV for O on Sr (4−), −1.61 eV for interstitial O (2−), −0.94 eV for Ga on Sr (2−, spin 1/2), −1.79 eV for O on Ga (4−, spin 1/2), −0.92 eV for O on Sr (3−, spin 1/2), −0.10 eV for Ga on La (−, spin 1/2), −0.02 eV for Ga on Sr (−), −0.03 eV for the Ga vacancy (2−, spin 1/2), 0.02 eV for O on La (3−), 0.35 eV for O on Ga (3−), 0.59 eV for Ga on O (3−), 1.46 eV for O on Sr (2−), 1.68 eV for Ga on O (2−, spin 1/2), 1.55 eV for interstitial O (−, spin 1/2), 3.24 eV for O on La (2−, spin 1/2), 3.76 eV for O on Ga (2−, spin 1/2), 2.96 eV for Ga on O (−), 9.12 eV for La on O (2−, spin 1/2), 5.56 eV for O on Sr (−, spin 1/2), 7.33 eV for O on La (−), 7.44 eV for O on Ga (−) and 9.80 eV for La on O (−). For O on La (5−), O on La (4−), Sr on O (2−), Sr on O (4−), Sr on Ga (−), a lower form of La on O (−) and La on O (3−) there is only a rough estimate from PBEsol, by which each would pin the Fermi level later. Sr on La (−) has 8 O at 2.42 to 2.81 Å, where La had 8 O at 2.36 to 2.75 Å.", "HSE06 often falls short in a gap this wide. DD-RSH-CAM, a hybrid whose exact exchange follows the crystal's screening in r²SCAN, puts the band edges 6.3 eV apart, by our DFT code and without spin–orbit coupling. In oxides that is often 0.5 eV or more too wide. With its edges in place of HSE06's, the same defects would give a p-type limit of 2.23 eV and an n-type limit of 2.62 eV. In our tests on four oxides and nitrides, published n-type limits lay within about 0.2 eV of DD-RSH-CAM's, and three p-type ones between the two hybrids'.", "O on Sr (2+), O on Sr (+), O on La (+), O on Ga (3+), O on Ga (2+) and Sr on O (5+) are left out, since each doesn't hold that charge here, and takes electrons from the valence band or from distant atoms. Whether a defect holds a charge was tested only in PBEsol or r²SCAN, so a state that is left out might be held with the Fermi level between r²SCAN's band edge and HSE06's."]}, "run_times": {"this_property": ["Our DFT code, r²SCAN single point (18 atoms, 32 k-points): 14 s on 4 vCPUs (Intel Xeon).", "Our DFT code, HSE06 single point with band energies (18 atoms, 3×3×3 k-mesh, bands at 2 k-points): 72 s on 16 vCPUs (Intel Xeon).", "Our DFT code, r²SCAN single point with band energies (18 atoms, 75 k-points, bands at 4 k-points): 26 s on 4 vCPUs (Intel Xeon).", "Our DFT code, r²SCAN DFPT Γ-point phonons, permittivity and Born charges with their ground state (18 atoms, 32 k-points, further k-points of its own for the field's response): 35 s on 16 vCPUs (AMD EPYC).", "pydefect, finite-size charge corrections, 217 runs: 2 to 4 s each on 4 vCPUs, summing to 7.9 min.", "Our DFT code, r²SCAN DFPT permittivity and Born charges with their ground state (18 atoms, 32 k-points, further k-points of its own for the field's response): 13 s on 16 vCPUs (AMD EPYC).", "Our DFT code, RPA@r²SCAN dielectric matrix at one q-point with its ground state (18 atoms, 4 k-points, 1,101 empty bands, 150 eV screening cutoff): 21 s on 16 vCPUs (AMD EPYC).", "Our DFT code, DD-RSH-CAM single point (18 atoms, 3×3×3 k-mesh): 86 s on 16 vCPUs (Intel Xeon).", "Our DFT code, DD-RSH-CAM's screened stand-in single point with band energies (18 atoms, 3×3×3 k-mesh, bands at 2 k-points): 41 s on 16 vCPUs (AMD EPYC).", "Its runs, timed or not, include those on the perfect crystal, and any on an element, but not those behind its hull of competing phases."]}}